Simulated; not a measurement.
{"material": "perovskite PbTiO₃, as a (110) film at +2% biaxial strain", "wanted": "its permittivity, soft modes and gap, as a capacitor's dielectric", "series": ["perovskite ATiO₃, as a (110) film at +2% biaxial strain: A changes", "perovskite PbTiO₃, as a (hkl) film at +2% biaxial strain: the film's plane changes", "perovskite PbTiO₃, as a (110) film under biaxial strain: the strain changes"], "method": "Plane-wave PAW DFT in VASP 6.6.1 (a patched build, r10), at 0 K and without spin, in a neutral periodic cell, Pb₄Ti₄O₁₂. It has a cutoff of 600 eV, mostly the GW potentials, a correction for Pulay stress, and 16 k-points, moved a quarter of a step off Γ. The learned potential PET-MAD searched for distortions from 34 shaken starts, in 2 orientations, and PBEsol relaxed its lowest 2 minima and went on from the lowest. Each functional relaxed the atoms and the lattice itself, and went on downhill wherever a vibration at Γ was unstable, alone or with a strain, whose stiffness was taken from the learned potential. So only distortions with this cell's period were tried. The film is a bulk cell with no surfaces, which can stretch and shear out of its plane. Its strain is counted from the stress-free cell's lattice in the same functional, made cubic at its own volume, and is positive in tension. Force constants are by central differences: along all 57 directions in PBEsol, and along the soft and polar ones (14 in r²SCAN+rVV10 and 17 in the LDA) in the others, with PBEsol's between the rest. Optical permittivities and Born charges are by perturbation theory, which VASP doesn't have for meta-GGAs. So each permittivity that is labelled r²SCAN+rVV10 has that functional's structure and forces, but PBEsol's optical part and Born charges on that structure. For fields of 1 MV/cm, the atoms are relaxed at fixed strain under the field's forces on their zero-field Born charges, with the symmetry that the field leaves. Gaps are on a finer mesh through Γ. A hybrid's is for the r²SCAN+rVV10 structure, as PBEsol's gap there plus the hybrid's change from it on a coarse mesh. The dielectric-dependent hybrid is PBE0 with its share of exact exchange set to 1 over PBEsol's mean optical permittivity there.", "definitions": "Permittivities are relative and at fixed strain, for one domain with classical ions at 0 K, and have no part from moving walls, hopping defects or carriers. a, b and c are the conventional axes of the ideal perovskite structure, as this cell deforms them. Where it shears them, values along a, b and c are along the three perpendicular directions that lie nearest to them. A mean is a third of the trace. A numerical range is for every force constant being 0.1 eV/Å² stiffer or softer, and a permittivity is given as over a value where a direction that carries a dipole is too flat to resolve. The permittivity between two fields is the change in electric displacement over the change in field, each applied to the relaxed cell. An axis's soft mode is the lowest transverse vibration that gives at least a tenth of the ions' permittivity along it, or else the one that gives most. Where several give about a tenth, a slight change in the forces can change which that is. Even with no strain, a film's plane can split equal vibrations, and so their share. A negative frequency is an imaginary one. A polar distortion is one that allows a polarisation which the ions on their ideal sites wouldn't, and may be only a dopant's off-centring. Shifts are from the nearest ideal sites, less the anions' mean shift. Their polarisation has no part from the electrons, and includes that of the atoms that move around a dopant or vacancy, which isn't ferroelectricity. Space groups hold within 0.012 Å, and coordinations are Hoppe's effective ones. A cell's framework is the bonds of the cations on Ti's sites, up to 1.3 times each one's mean length. The cell counts as its phase while it keeps most of the ideal framework's bonds, gains few others, and keeps roughly its shape, so it may be tilted, distorted, or rebuilt around a dopant.", "known_errors": ["Against measurements, where the first method is judged by marks that were set beforehand. In these checks alone, a cell with any polar distortion counts as having a 1/ε of 0, since none of the measured crystals is ferroelectric.", "1/ε of titanates and KTaO₃ at room temperature, in r²SCAN+rVV10, PBEsol and the LDA: 5 values are off by a mean 46%, 61% and 32%, or with signs −43%, −61% and −12% (mark 20%). That misses. Scored again afterwards, with each polar cell's own permittivity: 5 values are off by a mean 36%, 42% and 32%, or with signs −33%, −41% and −12%.", "1/ε of rutile, titanates and BaZrO₃ under 50 K, in r²SCAN+rVV10, PBEsol and the LDA: 6 values are off by a mean 32%, 49% and 31%, or with signs −27%, −49% and −2.7% (mark 20%). That misses.", "1/ε between undoped oxides or their axes, in r²SCAN+rVV10, PBEsol and the LDA: 20 changes are off by 23%, 24% and 26% of their mean size (mark 50%); the sign is right in 20, 20 and 20 of 20 (mark 80%). That passes. Scored again afterwards, with each polar cell's own permittivity: 20 changes are off by 24%, 26% and 26% of their mean size; the sign is right in 20, 19 and 20 of 20.", "Whether a crystal, alloy or strained film is ferroelectric when cold, in r²SCAN+rVV10, PBEsol and the LDA: it's right in 17, 15 and 17 of 19 (mark 80%). That passes.", "Anatase's soft mode under strain, with no measurement on strained rutile, in r²SCAN+rVV10, PBEsol and the LDA: 3 changes are off by 113%, 121% and 62% of their mean size (mark 50%); the sign is right in 3, 3 and 3 of 3 (mark 100%). That misses.", "SrTiO₃'s permittivity between ±1 MV/cm at room temperature, from a fit that is probably extrapolated, and which of two directions in rutile a field lowers more, in r²SCAN+rVV10, PBEsol and the LDA: 1 value is off by 39%, 54% and 17%, or with signs 39%, 54% and 17% (mark 30%); the sign is right in 1, 1 and 1 of 1 (mark 100%). That misses.", "Undoped oxides' soft modes at room temperature, in r²SCAN+rVV10, PBEsol and the LDA: 11 values are off by a mean 17%, 27% and 15%, or with signs −14%, −27% and −9% (mark 15%). That misses.", "Lattice constants from rutile to RuO₂, IrO₂ and SnO₂, in r²SCAN+rVV10, PBEsol and the LDA: 6 changes are off by 10%, 17% and 16% of their mean size (mark 20%); the sign is right in 6, 6 and 6 of 6 (mark 100%). That passes.", "Undoped oxides' lattice constants at room temperature, in r²SCAN+rVV10, PBEsol and the LDA: 12 values are off by a mean 0.2%, 0.3% and 1.2%, or with signs −0.2%, −0.3% and −1.2% (mark 0.5%). That passes.", "Undoped oxides' optical permittivity, which for the first method is PBEsol's on its structure, in r²SCAN+rVV10, PBEsol and the LDA: 7 values are off by a mean 15%, 16% and 15%, or with signs 15%, 16% and 15% (mark 10%). That misses.", "Undoped oxides' gaps, mostly optical ones, in HSE06, the dielectric-dependent hybrid, r²SCAN+rVV10, PBEsol and the LDA: 18 values are off by a mean 8%, 6%, 29%, 42% and 40%, or with signs −2.6%, 3.0%, −29%, −42% and −40% (mark 10%); 11 changes are off by 38%, 20%, 38%, 48% and 43% of their mean size (mark 50%); the sign is right in 10, 11, 10, 9 and 10 of 11 (mark 80%). That passes.", "A ferroelectric cell's permittivity is that of one frozen domain. So a dopant or strain that makes it more polar can lower it here, and yet raise it at room temperature, by bringing the Curie point nearer. No such permittivity has a check against measurements.", "A finer k-mesh moved a soft mode's force constant by up to 0.1 eV/Å² in rutile, anatase and SrTiO₃, which is about 3% of a permittivity of 100, and 30% of one of 1,000. Equivalent axes can differ by as much. Four cases were repeated whole on finer meshes, which moved their gaps by under 1%.", "In the first 63 repeats in Quantum ESPRESSO, with other potentials, PBEsol's 1/ε differed by a median 3%. Soft crystals differed more: KTaO₃'s permittivity was about 330 here and 2,500 there, and BaO's 109 and 75.", "The learned potential slightly favours polar forms. Of the first 135 cells that were searched again from another seed, two ended lower, by 1 and 4 meV per formula unit. "], "doubts": ["Some of these results are doubtful; see the notes after them."], "static_permittivity_normal_to_the_film": {"r²SCAN+rVV10": 73.9, "PBEsol": 72.0, "LDA": 148}, "static_permittivity_along_a_b_c": {"r²SCAN+rVV10": [52.9, 86.0, 160], "PBEsol": [51.9, 82.5, 146], "LDA": [169, 248, 276]}, "mean_static_permittivity": {"r²SCAN+rVV10": 99.8, "PBEsol": 93.3, "LDA": 231}, "principal_static_permittivities": {"r²SCAN+rVV10": [22.0, 85.9, 191], "PBEsol": [22.0, 82.5, 175], "LDA": [30.2, 164, 498]}, "optical_permittivity_along_a_b_c": {"PBEsol on the r²SCAN+rVV10 structure": [6.78, 7.27, 6.93], "PBEsol": [6.76, 7.24, 6.89], "LDA": [7.33, 7.63, 7.3]}, "normal to the film": {"static_permittivity's_numerical_range": {"r²SCAN+rVV10": [70.4, 78.0], "PBEsol": [68.7, 75.7], "LDA": [138, 162]}, "permittivity_between_fields_of_±1_MV_per_cm": {"r²SCAN+rVV10": 73.5, "PBEsol": 71.9, "LDA": 148}, "polarisation_gained_in_each_field_uC_per_cm2": {"r²SCAN+rVV10": [6.03, 6.81], "PBEsol": [5.9, 6.66], "LDA": [13.11, 12.84]}, "energy_stored_in_each_field_J_per_cm3": {"r²SCAN+rVV10": [2.91, 3.45], "PBEsol": [2.85, 3.39], "LDA": [6.57, 6.35]}}, "soft_mode_along_a_b_c_per_cm": {"r²SCAN+rVV10": [63, 85, 63], "PBEsol": [63, 84, 63], "LDA": [40, 40, 40]}, "its_share_of_the_ions'_permittivity": {"r²SCAN+rVV10": [0.59, 0.59, 0.85], "PBEsol": [0.56, 0.56, 0.83], "LDA": [0.69, 0.47, 0.89]}, "the_cell's_lowest_and_highest_optical_vibration_per_cm": {"PBEsol": [27, 789]}, "gap_eV": {"r²SCAN+rVV10": 2.34, "PBEsol": 2.02, "LDA": 1.9, "HSE06": 3.24, "dielectric-dependent hybrid": 3.13}, "dielectric-dependent_hybrid's_share_of_exact_exchange": 0.143, "space_group": {"r²SCAN+rVV10": "P1, with a polar distortion", "PBEsol": "P1, with a polar distortion", "LDA": "P1, with a polar distortion"}, "a_b_c_A": {"r²SCAN+rVV10": [4.139, 3.857, 4.066], "PBEsol": [4.145, 3.847, 4.071], "LDA": [3.98, 3.874, 4.001]}, "angles_deg": {"r²SCAN+rVV10": [90.5, 90.5, 91.9], "PBEsol": [90.5, 90.5, 92.1], "LDA": [90.3, 90.3, 92.2]}, "volume_per_formula_unit_A3": {"r²SCAN+rVV10": 64.87, "PBEsol": 64.86, "LDA": 61.65}, "mean_polar_shift_of_Ti_along_a_b_c_A": {"r²SCAN+rVV10": [0.303, -0.035, -0.151], "PBEsol": [0.305, -0.037, -0.159], "LDA": [0.194, -0.058, -0.179]}, "polarisation_of_the_ions'_shifts_by_formal_charges_uC_per_cm2": {"r²SCAN+rVV10": 58.8, "PBEsol": 59.8, "LDA": 49.6}, "mean_angle_at_the_anions_that_join_octahedra_deg": {"r²SCAN+rVV10": 164.8, "PBEsol": 164.5, "LDA": 166.8}, "as_a_film": {"normal_along_a_b_c": [0.68, 0.73, 0.01], "mean_stress_in_the_plane_GPa": {"r²SCAN+rVV10": 5.6, "PBEsol": 5.4, "LDA": 5.3}, "energy_over_the_stress-free_cell_meV_per_formula_unit": {"r²SCAN+rVV10": 87.7, "PBEsol": 92.0, "LDA": 59.7}}, "what_explains_them_in_r²SCAN+rVV10": {"by_element": {"Pb": {"mean_bond_A": 2.647, "shortest_bond_A": 2.434, "coordination": 7.8, "largest_shift_A": 0.51, "mean_PBEsol_born_charge_along_a_b_c_e": [3.47, 3.7, 3.7]}, "Ti": {"mean_bond_A": 1.909, "shortest_bond_A": 1.779, "coordination": 4.4, "largest_shift_A": 0.34, "mean_PBEsol_born_charge_along_a_b_c_e": [5.3, 6.11, 5.43]}, "O": {"largest_shift_A": 0.03, "mean_PBEsol_born_charge_along_a_b_c_e": [-2.92, -3.27, -3.04]}}, "framework's_bonds": {"ideal": 24, "lost": 0, "new": 0}, "valence_edge": {"over_the_mean_potential_at_the_oxygen_cores_eV": 122.91, "elements'_shares": {"O": 0.66, "Pb": 0.33}}, "conduction_edge": {"over_the_mean_potential_at_the_oxygen_cores_eV": 125.25, "elements'_shares": {"Ti": 0.93, "O": 0.07}}}, "changes": {"from": "perovskite PbTiO₃, as a (110) film at 0% biaxial strain", "1000 over the static permittivity normal to the film": {"r²SCAN+rVV10": 1.1, "PBEsol": 2.9, "LDA": -0.7, "methods_agree_on_the_sign": "no"}, "1000 over the mean static permittivity": {"r²SCAN+rVV10": 4.6, "PBEsol": 3.6, "LDA": 0.5, "methods_agree_on_the_sign": "yes"}, "the permittivity between fields of ±1 MV/cm normal to the film": {"r²SCAN+rVV10": -9.0, "PBEsol": -20.2, "LDA": 6.0, "methods_agree_on_the_sign": "no"}, "the gap, in eV": {"r²SCAN+rVV10": 0.29, "PBEsol": 0.24, "LDA": 0.34, "HSE06": 0.29, "dielectric-dependent hybrid": 0.34, "methods_agree_on_the_sign": "yes"}}, "r²SCAN+rVV10_structure": {"cell_A": [[4.134, -0.21, -4.098], [4.134, -0.21, 4.033], [-0.136, -7.712, 0.065]], "fractional_positions": {"Pb": "0.0517 0.0242 0.5077; 0.0517 0.0242 0.0077; 0.5517 0.5242 0.5077; 0.5517 0.5242 0.0077", "Ti": "0.0283 0.5075 0.7511; 0.0283 0.5075 0.2511; 0.5283 0.0075 0.7511; 0.5283 0.0075 0.2511", "O": "0.9687 0.4883 0.4982; 0.9687 0.4883 0.9982; 0.2250 0.2416 0.7462; 0.4687 0.9883 0.4982; 0.2250 0.2416 0.2462; 0.4687 0.9883 0.9982; 0.2263 0.7384 0.7468; 0.2263 0.7384 0.2468; 0.7263 0.2384 0.7468; 0.7250 0.7416 0.7462; 0.7263 0.2384 0.2468; 0.7250 0.7416 0.2462"}}, "notes_on_the_results": {"doubts": ["In r²SCAN+rVV10, PBEsol and the LDA the cell is polar, so its permittivity may be a frozen ferroelectric's, and far from that at room temperature."]}, "run_times": ["a search with the learned potential PET-MAD, 2 runs (20 atoms): 76 to 120 s each on 16 vCPUs (AMD EPYC).", "PBEsol relaxation in VASP, 5 runs (20 atoms): 95 to 377 s each on 16 vCPUs (AMD EPYC).", "PBEsol forces on displaced atoms in VASP, 3 runs (20 atoms): 895 to 1,960 s each on 16 vCPUs (AMD EPYC).", "r²SCAN+rVV10 relaxation in VASP, 2 runs (20 atoms): 868 to 903 s each on 16 vCPUs (AMD EPYC).", "PBEsol permittivity and Born charges by perturbation theory in VASP, 3 runs (20 atoms): 898 to 1,710 s each on 16 vCPUs (AMD EPYC, Intel Xeon).", "r²SCAN+rVV10 forces on displaced atoms in VASP, 5 runs (20 atoms): 616 to 1,300 s each on 16 vCPUs (AMD EPYC, Intel Xeon).", "r²SCAN+rVV10 relaxation under constant forces in VASP, 2 runs (20 atoms): 847 to 1,505 s each on 16 vCPUs (AMD EPYC).", "r²SCAN+rVV10 levels on a fine mesh in VASP (20 atoms): 419 s on 16 vCPUs (AMD EPYC).", "PBEsol relaxation under constant forces in VASP, 2 runs (20 atoms): 185 to 197 s each on 16 vCPUs (AMD EPYC, Intel Xeon).", "PBEsol levels on a fine mesh in VASP, 3 runs (20 atoms): 129 to 308 s each on 16 vCPUs (AMD EPYC, Intel Xeon).", "LDA relaxation in VASP, 3 runs (20 atoms): 351 to 854 s each on 16 vCPUs (AMD EPYC).", "LDA forces on displaced atoms in VASP, 4 runs (20 atoms): 148 to 1,448 s each on 16 vCPUs (AMD EPYC).", "LDA permittivity and Born charges by perturbation theory in VASP (20 atoms): 1,185 s on 16 vCPUs (AMD EPYC).", "LDA relaxation under constant forces in VASP, 2 runs (20 atoms): 235 to 296 s each on 16 vCPUs (AMD EPYC).", "LDA levels on a fine mesh in VASP (20 atoms): 273 s on 16 vCPUs (AMD EPYC).", "HSE06 single point in VASP, 2 runs (20 atoms): 556 to 578 s each on 32 vCPUs (AMD EPYC, Intel Xeon).", "dielectric-dependent hybrid single point in VASP (20 atoms): 591 s on 32 vCPUs (AMD EPYC)."]}